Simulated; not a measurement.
{"formula": "VPO4", "space_group": "Cmcm", "property": "band gap and magnetic moments under pressure", "method": {"name": "r²SCAN+U (U = 1 eV on V), from cells of slightly less and more volume with the shape and atoms relaxed, at 0 K", "program": "dft", "known_error": "In our tests of r²SCAN on nine mostly stiff crystals without moments, the gap's dE/d ln V was on average 1.0 eV from the measured one and its dE/dP 7 meV per GPa, though a soft crystal's error per GPa can be many times that, and those tests say nothing of a magnet's slopes."}, "notes": ["The remaining notes are on the crystal's structure and ground state.", "In our tests on oxides, the gap in r²SCAN with a U missed measured ones by 0.5 eV on average, and was about as often too wide as too narrow.", "r²SCAN+U can choose the wrong magnetic order, or give one to a crystal that really has none."], "caution": "Some of these results are doubtful; see the notes after them.", "structure": {"cell": {"a": 5.25, "b": 7.811, "c": 6.296}, "sites": [["V", "4a", 0, 0, 0], ["P", "4c", 0, 0.3504, 0.25], ["O", "8f", 0, 0.2438, 0.0483], ["O", "8g", 0.2431, 0.4659, 0.25]], "relaxed_in": "r²SCAN+U (U = 1 eV on V)", "starting_structure": "a measured one from the Crystallography Open Database"}, "values": {"gap_slope_with_pressure_meV_per_GPa": -6.5, "gap_slope_with_log_volume_eV": 0.71, "least_direct_gap_slope_with_log_volume_eV": 0.85, "log_moment_slope_with_log_volume": 0.17, "hydrostatic_bulk_modulus_GPa": 109}, "ground_state": {"method": "r²SCAN+U", "program": "dft", "energy_above_hull_meV_per_atom": 0, "band_gap_eV": 1.5, "magnetic_order": "antiferromagnetic"}, "notes_on_the_results": {"notes": ["With 2% less and more volume (steps of 0.02 in ln V), and the shape and atoms relaxed, in the same magnetic order, the pressure changes by +2.26 and −2.11 GPa, which is a bulk modulus of 109 GPa. Each 1% of volume changes a by 0.05%, b by 0.42% and c by 0.52%.", "The r²SCAN+U gap changes by −15 meV when squeezed and by +13 meV when stretched, so dE/d ln V is 0.71 eV and dE/dP is −6.5 meV per GPa.", "The least direct gap changes by −18 meV when squeezed and by +16 meV when stretched, so its dE/d ln V is 0.85 eV and its dE/dP is −7.8 meV per GPa.", "The integral of the spin density's size, which is 0.35 μB per atom, changes by −0.35% when squeezed and by +0.35% when stretched, so d ln m/d ln V is 0.17.", "A slope of under 1 eV in the volume is within the method's error, so even its sign is unsure."]}, "run_times": {"this_property": ["r²SCAN+U relaxation in a fixed cell, 6 runs (24 atoms, 144 k-points, spin-polarised): from 18 s (2 steps) to 29 s (5 steps) on 16 vCPUs (AMD EPYC), summing to 2.3 min.", "r²SCAN+U single point with band energies, 3 runs (24 atoms, 144 k-points, bands at 49 k-points, spin-polarised): 17 to 23 s each on 16 vCPUs (AMD EPYC), summing to 62 s.", "Together these used 53 vCPU-minutes."]}}